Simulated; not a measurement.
{"formula": "ZnCO3", "space_group": "R-3c", "property": "refractive index and optical absorption", "method": {"name": "r²SCAN by independent particles, moved to HSE06's gap, without excitons, local fields, phonons or spin–orbit coupling", "program": "dft", "known_error": "In our tests on 54 crystals with direct gaps over 1.2 eV, it missed the refractive index measured below the gap by 3% on average, while Abbe numbers were about a quarter too high, and absorption near the edge was often only half the measured."}, "notes": ["Local fields, which are strong in a molecule or a molecular ion, would lower the index most along its bonds, and can halve the birefringence, though they hardly changed a carbonate's.", "Coordinates of k are in the reciprocal axes of the conventional cell.", "The remaining notes are on the crystal's structure and ground state.", "The gap in r²SCAN is typically 20 to 30% too narrow, by our tests."], "structure": {"cell": {"a": 4.651, "c": 14.962}, "sites": [["Zn", "6b", 0, 0, 0], ["C", "6a", 0, 0, 0.25], ["O", "18e", 0.2763, 0, 0.25]], "relaxed_in": "r²SCAN", "starting_structure": "a measured one from the Crystallography Open Database"}, "values": {"refractive_index_at_long_wavelengths": 1.76, "electronic_permittivity": 3.1, "refractive_index_at_589_nm": 1.78, "refractive_index_at_589_nm_by_polarisation": {"across c": 1.85, "along c": 1.63}, "birefringence_at_long_wavelengths": 0.206, "birefringence_at_589_nm": 0.216, "abbe_number": 61, "onset_of_direct_absorption_at_1_per_μm_eV": 6.85, "onset_above_band_gap_eV": 1.02, "onset_of_direct_absorption_at_10_per_μm_eV": 7.27, "direct_absorption_at_589_nm_per_μm": 0, "efficiency_of_an_ideal_solar_cell_0.5_μm_thick_by_direct_absorption_percent": 0.0}, "measured": ["The measured refractive index is 1.63, for light polarised along c, on a natural sample (Swanson et al., NBS Circular 539, 1959).", "The measured refractive index is 1.841, for light polarised in the basal plane, on a natural sample (Swanson et al., NBS Circular 539, 1959).", "An index that is measured with visible or near-infrared light lies above its long-wavelength limit, and the more so the nearer the light is to the gap.", "Measured: refractive index 1.7.", "Measured: refractive index 1.85 (smithsonite, at 589 nm, in the basal plane).", "Measured: refractive index 1.625 (smithsonite, at 589 nm, along c).", "Measured: refractive index 1.621 (smithsonite, at 589 nm, along c, 97% ZnCO3, 3% (Ca,Fe)CO3).", "Measured: refractive index 1.849 (smithsonite, at 589 nm, in the basal plane).", "Measured: size of the birefringence 0.23 (smithsonite, at 589 nm).", "Measured: size of the birefringence 0.228 (smithsonite, at 589 nm)."], "ground_state": {"method": "r²SCAN", "program": "dft", "energy_above_hull_meV_per_atom": 0, "magnetic_order": "none"}, "notes_on_the_results": {"notes": ["Every transition is moved up by 1.48 eV, which makes the least direct gap 6.82 eV, as in HSE06. The band gap in HSE06 is 5.83 eV, and without phonons nothing is absorbed between the two.", "The transition across r²SCAN's least direct gap, at a point near k = (0, 0, 0.62), is weak: its Kane energy 2|p|²/m is 0.65 eV, as a mean over polarisations (0.98 across c and 0.00 along c). That is summed over the 2 transitions within about 0.03 eV of the lowest. The first transition at that point whose mean Kane energy is 1 eV or more lies 0.36 eV higher.", "Some polarisation reaches 1 per μm at 6.84 eV, and at 7.15 eV all of them do, a spread of 0.31 eV. By axis, it is first reached at 6.84 eV across c and 7.15 eV along c.", "Up to 14 eV, the mean ε₂, smoothed, has peaks of 3.4 at 8.4 eV and 2.3 at 13.5 eV.", "The onsets share the error of HSE06's gap. In our tests on crystals other than halides to which it gave 4 to 6 eV, HSE06 missed 14 measured band gaps by 0.4 eV on average, nearly always too narrow, and 28 edges of absorption by as much, either way."]}, "run_times": {"this_property": ["HSE06 single point with band energies (10 atoms, 4×4×4 k-mesh, bands at 2 k-points): 9 s on 16 vCPUs (AMD EPYC).", "r²SCAN single point with independent-particle optics, 2 runs (10 atoms, 196 k-points): 4 s (1 k-point for the optics, 17 empty bands) and 1.9 min (25 empty bands) on 4 vCPUs.", "Together these used 10 vCPU-minutes."]}}